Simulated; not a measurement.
{"formula": "K3Li2F6", "space_group": "Fmmm", "property": "Bader charges", "method": {"name": "r²SCAN, with Bader's analysis of the density", "program": "our DFT code", "known_error": "In our tests on over 100 crystals, our DFT code's and VASP's mean charges of an element differed by 0.01 e in the median, and by about 0.3 e at most, in perchlorates, where our DFT code's match a calculation with all the electrons."}, "notes": ["Sites are numbered by element in the order of the structure's list, and are given only where an element's atoms differ by 0.05 e or more.", "A Bader charge is not an oxidation state: in a salt it's usually smaller, and in an alloy it also counts how the atoms share the space.", "Our own script averages the atoms' charges, and gives any maximum of the density on a bond between two like atoms of a non-metal or metalloid to those atoms.", "Electrons between the atoms, as in an electride, count as an atom's unless the density has a maximum there.", "The remaining notes are on the crystal's structure and ground state.", "r²SCAN can give a metal moments that are too large, or that the real one lacks, and can choose the wrong order."], "caution": "The crystal's structure or ground state is in some doubt; see the notes after the results.", "structure": {"cell": {"a": 5.208, "b": 5.624, "c": 21.515}, "sites": [["K", "4a", 0, 0, 0], ["K", "8i", 0, 0, 0.1842], ["Li", "8i", 0, 0, 0.392], ["F", "8i", 0, 0, 0.3067], ["F", "16j", 0.25, 0.25, 0.0858]], "relaxed_in": "r²SCAN", "starting_structure": "a calculated one from the Alexandria database"}, "values": {"mean_charges_e": {"K": 0.88, "Li": 0.91, "F": -0.75}, "charges_of_unlike_sites_e": {"F1": -0.85, "F2": -0.69}, "mean_basin_volumes_Å3": {"K": 18.3, "Li": 2.9, "F": 15.8}}, "ground_state": {"method": "r²SCAN", "program": "our DFT code", "energy_above_hull_meV_per_atom": 34, "magnetic_order": "ferromagnetic", "kind_of_order_is_decided_in_this_method": false}, "notes_on_the_results": {"notes": ["The remaining notes are on the crystal's structure and ground state.", "The crystal's relaxation began in space group I4/mmm with 11 atoms in the primitive cell, and didn't keep that symmetry.", "The magnetic order is undecided, since the lowest states are too close to rank with confidence.", "The ground state's Fermi level lies about 0.4 eV below a gap of about 6.9 eV, with 1 hole between them for every 11 atoms. The crystal's carriers and moments are those of holes in its anions' p bands. A functional without exact exchange spreads such holes too far, and so can a hybrid on the same symmetric structure. A real crystal would probably trap them, on single anions or in bonds between two, and not be a magnetic metal."]}, "run_times": {"this_property": ["Our DFT code, r²SCAN single point with Bader charges (22 atoms, 400 k-points, spin-polarised): 95 s on 16 vCPUs (Intel Xeon)."]}}